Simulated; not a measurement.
{"formula": "La2Mg3Al", "space_group": "R-3m", "property": "electric field gradients and quadrupole couplings", "method": {"name": "r²SCAN", "program": "dft", "known_error": "In our tests on 74 crystals, 83 quadrupole couplings of various elements lay typically 10% from the measured ones, and within 25% four times in five, though small ones can be far off."}, "notes": ["The gradients are for atoms at rest. Vzz is the tensor's principal value of largest size. A coupling is the size of eQVzz/h, for the isotope's tabulated quadrupole moment Q (Stone, IAEA, INDC(NDS)-0833, 2021)."], "caution": "Some of these results are doubtful; see the notes after them.", "structure": {"cell": {"a": 5.979, "c": 15.38}, "sites": [["La", "6c", 0, 0, 0.3658], ["Mg", "9d", 0.5, 0, 0.5], ["Al", "3a", 0, 0, 0]], "relaxed_in": "r²SCAN", "starting_structure": "a calculated one from the Alexandria database"}, "values": {"sites": {"La": {"Vzz_1e21_V_per_m2": -9.65, "asymmetry": 0.0, "isotope": "139La", "quadrupole_coupling_size_MHz": 48.1, "highest_NQR_line_MHz": 10.3}, "Mg": {"Vzz_1e21_V_per_m2": -0.62, "asymmetry": 0.9, "isotope": "25Mg", "quadrupole_coupling_size_MHz": 3.0, "highest_NQR_line_MHz": 0.808}, "Al": {"Vzz_1e21_V_per_m2": 2.09, "asymmetry": 0.0, "Vzz_axis": "along c", "isotope": "27Al", "quadrupole_coupling_size_MHz": 7.42, "highest_NQR_line_MHz": 2.23}}}, "ground_state": {"method": "r²SCAN", "program": "dft", "energy_above_hull_meV_per_atom": 14, "magnetic_order": "none"}, "notes_on_the_results": {"notes": ["By Löwdin's projections, Al's p orbital along the axis of Vzz holds 0.98 electrons, and the two across it 0.97 each on average. These counts move charge from anions to cations, so they compare only between sites with like neighbours, and to about 0.03 electron. In our tests an imbalance of under 0.2 electron followed the gradient poorly.", "At La and Mg, a coarser mesh of k-points may change the gradient by up to a quarter, or by 0.04 × 10²¹ V/m² where it is small.", "Where the asymmetry is near 1, Vzz's sign and axis say little."]}, "run_times": {"this_property": ["r²SCAN single point with electric field gradients (6 atoms, 14×14×14 k-mesh): 10 s on 16 vCPUs (AMD EPYC).", "r²SCAN single point with electric field gradients (6 atoms, 11×11×11 k-mesh): 15 s on 4 vCPUs (AMD EPYC).", "r²SCAN single point (6 atoms, 9×9×9 k-mesh): 14 s on 4 vCPUs (AMD EPYC).", "Together these used 4.6 vCPU-minutes."]}}